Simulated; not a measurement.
{"material": "amorphous Nb₀.₆Be₀.₄O₁.₆₃N₀.₁₈ on GaN", "family": "amorphous insulators on GaN and silicon carbide", "design": {"channel": "GaN", "host": "Nb", "guest": "Be", "share": 0.4, "nitrogen": 0.1}, "what": "one cell of amorphous Nb₀.₆Be₀.₄O₁.₆₃N₀.₁₈", "formula": "Be16Nb24N8O64", "method": "Quenched from the melt with the learned potential PET-MAD, which also gave the vibrations, and relaxed with its cell in r²SCAN (our DFT code). The gap with vibrations is from one snapshot, so its difference from the gap at rest is noisy. A gap is at Γ. It passes over one filled level for every 20 anions, and up to as many empty ones that are spread over fewer than ten atoms. The optical permittivity is from r²SCAN in VASP.", "check_against_measurements": {"summary": "Barriers for holes were compared with 18 photoemission values from three groups, mostly of simple oxides on GaN. A change of insulator within one group's values was 0.63 eV off, against 1.03 eV for predicting no change, but among the metal oxides alone it was hardly better than predicting no change. Barriers for electrons failed the same check (1.6 eV off, no better than no change), and oxynitrides, the interface's own dipole and the other properties are unchecked.", "properties": {"barrier for holes": {"bar": "missed, with an error in a change of 0.63 eV, where 0.5 was allowed and predicting no change gives 1.03", "least_change_taken_as_resolved": "0.65 eV"}}, "failed": {"barrier for electrons": "an error in a change of 1.63 eV, against a bar of 0.50 and 1.60 for predicting no change"}}, "known_limit": "Against 12 measured cases on GaN and SiC, ten of this method's conduction edges were within about 0.8 eV, as often high as low. MgO's was about 3 eV too low, and that of an oxide of Al and Ti 1.5 eV too high. So a change in the barrier for electrons between insulators was no better than predicting none.", "caveats": ["By our own rule, a cell is partly crystallised if its cations' strongest Bragg peak is over half a perfect crystal's. Glassy ones have 0.15 to 0.4 of it, and some lie between.", "The hybrid's gaps of these glasses can miss those of real films by about 2 eV either way. Silica's is 9.9 eV against a measured 8.9 (Afanas'ev and Stesmans, 2000), and MgO's barriers on GaN are 2.3 eV for holes and 0.1 for electrons, against a measured 1.2 and 2.8 (Supardan and colleagues, 2019)."], "quench_ps": 14.1, "partly_crystallised": false, "gap_ev": {"r2scan": 3.116, "hse06": 4.012, "dielectric_dependent_pbe0": 5.096, "dielectric_dependent_pbe0_with_vibrations": 5.142}, "cations": {"Be": {"anions_around": 3.5, "median_bond_angstrom": 1.608}, "Nb": {"anions_around": 5.042, "median_bond_angstrom": 1.933}}, "largest_force_left_ev_angstrom": 0.062, "structure_from_learned_potential": {"lattice_angstrom": [[12.151, 0.0, 0.0], [0.0, 12.151, 0.0], [0.0, 0.0, 12.151]], "sites_fractional": [["Be", 0.2248, 0.0709, 0.0251], ["O", 0.5253, 0.2531, 0.1353], ["Nb", 0.1713, 0.5987, 0.8748], ["O", 0.3663, 0.3418, 0.9711], ["Nb", 0.795, 0.4657, 0.5061], ["Be", 0.7881, 0.0376, 0.7305], ["Be", 0.165, 0.3963, 0.684], ["O", 0.6003, 0.112, 0.9815], ["O", 0.4224, 0.7318, 0.8066], ["N", 0.3478, 0.8018, 0.0196], ["O", 0.0933, 0.3828, 0.3743], ["Nb", 0.5756, 0.9934, 0.8872], ["Nb", 0.9141, 0.7852, 0.0975], ["O", 0.3103, 0.5679, 0.9329], ["O", 0.4399, 0.4316, 0.5511], ["O", 0.8553, 0.3702, 0.6143], ["O", 0.2457, 0.8238, 0.2556], ["Nb", 0.826, 0.3012, 0.2518], ["O", 0.9247, 0.6173, 0.1272], ["Be", 0.5469, 0.3809, 0.5064], ["O", 0.8224, 0.5615, 0.3702], ["O", 0.1993, 0.7545, 0.83], ["Be", 0.817, 0.0472, 0.5067], ["Nb", 0.2853, 0.506, 0.2402], ["O", 0.6091, 0.8709, 0.39], ["O", 0.6963, 0.2034, 0.2853], ["O", 0.78, 0.2355, 0.0972], ["O", 0.9428, 0.7718, 0.4526], ["O", 0.1463, 0.4981, 0.7652], ["O", 0.3095, 0.5254, 0.3867], ["Nb", 0.2046, 0.2548, 0.3309], ["Nb", 0.6508, 0.1673, 0.1257], ["O", 0.6585, 0.0118, 0.1712], ["O", 0.0386, 0.553, 0.5138], ["O", 0.121, 0.1367, 0.4002], ["Nb", 0.811, 0.5503, 0.2201], ["Be", 0.0711, 0.4271, 0.4962], ["O", 0.2358, 0.9722, 0.9246], ["Nb", 0.9509, 0.8467, 0.7942], ["O", 0.9669, 0.7708, 0.9208], ["N", 0.5714, 0.6217, 0.9677], ["O", 0.0401, 0.9333, 0.3232], ["Nb", 0.9773, 0.0866, 0.3757], ["Be", 0.0622, 0.6098, 0.1208], ["O", 0.064, 0.7536, 0.6706], ["O", 0.4076, 0.956, 0.2028], ["Be", 0.0505, 0.4441, 0.2693], ["Nb", 0.6294, 0.73, 0.0571], ["Nb", 0.6231, 0.9479, 0.5252], ["Nb", 0.4117, 0.1787, 0.4232], ["O", 0.5483, 0.2674, 0.4455], ["Be", 0.6336, 0.1703, 0.3973], ["N", 0.3177, 0.1396, 0.3022], ["O", 0.3413, 0.6364, 0.1812], ["Nb", 0.3701, 0.7898, 0.1678], ["Nb", 0.5533, 0.9564, 0.2684], ["Be", 0.9132, 0.8602, 0.3577], ["O", 0.5313, 0.7887, 0.1793], ["Nb", 0.4513, 0.5971, 0.8681], ["O", 0.0901, 0.5746, 0.9939], ["O", 0.8279, 0.162, 0.7137], ["O", 0.0838, 0.9368, 0.7682], ["O", 0.6545, 0.8213, 0.6008], ["O", 0.0789, 0.7437, 0.1374], ["N", 0.3134, 0.3123, 0.4218], ["O", 0.7302, 0.4218, 0.2001], ["O", 0.271, 0.89, 0.682], ["O", 0.8742, 0.8087, 0.241], ["N", 0.2663, 0.1253, 0.7459], ["O", 0.1983, 0.0092, 0.143], ["O", 0.697, 0.6425, 0.1739], ["O", 0.4562, 0.4915, 0.7604], ["O", 0.2873, 0.3511, 0.6798], ["O", 0.8328, 0.5951, 0.5844], ["Nb", 0.9338, 0.2355, 0.6381], ["O", 0.6631, 0.0177, 0.7709], ["O", 0.5914, 0.8652, 0.9661], ["Nb", 0.3713, 0.2874, 0.1006], ["Nb", 0.3613, 0.0119, 0.6807], ["O", 0.8238, 0.3436, 0.3987], ["O", 0.0417, 0.1836, 0.7476], ["O", 0.6499, 0.4511, 0.5183], ["O", 0.6938, 0.0909, 0.4848], ["O", 0.3318, 0.1334, 0.0776], ["O", 0.1255, 0.531, 0.2097], ["O", 0.2248, 0.3279, 0.1903], ["O", 0.8608, 0.9741, 0.4005], ["O", 0.4843, 0.9808, 0.5799], ["O", 0.358, 0.15, 0.5716], ["O", 0.0791, 0.351, 0.6002], ["Be", 0.3947, 0.4248, 0.6695], ["Nb", 0.1345, 0.0872, 0.8228], ["O", 0.9365, 0.1811, 0.2629], ["N", 0.4315, 0.9724, 0.8185], ["O", 0.7755, 0.7754, 0.0233], ["N", 0.9233, 0.1433, 0.5119], ["Be", 0.7724, 0.8437, 0.6347], ["O", 0.8613, 0.7728, 0.6862], ["Be", 0.2951, 0.2265, 0.6614], ["Be", 0.1576, 0.8296, 0.7194], ["Nb", 0.3236, 0.8524, 0.8795], ["Be", 0.3198, 0.0582, 0.189], ["N", 0.5273, 0.0771, 0.3548], ["O", 0.9912, 0.9221, 0.0936], ["O", 0.9348, 0.42, 0.2226], ["O", 0.1365, 0.1436, 0.961], ["Be", 0.353, 0.4328, 0.4614], ["O", 0.8632, 0.9644, 0.8153], ["O", 0.7885, 0.9688, 0.6088], ["Nb", 0.9659, 0.6782, 0.5653], ["Nb", 0.1133, 0.891, 0.1945], ["O", 0.4031, 0.4252, 0.1897]]}, "structure_after_r2scan": {"lattice_angstrom": [[12.596, -0.121, -0.022], [-0.121, 11.896, -0.208], [-0.022, -0.208, 11.975]], "sites_fractional": [["Be", 0.2272, 0.0712, 0.0272], ["O", 0.5276, 0.2549, 0.1362], ["Nb", 0.1734, 0.5983, 0.8755], ["O", 0.376, 0.3394, 0.9698], ["Nb", 0.7931, 0.4623, 0.512], ["Be", 0.7916, 0.0397, 0.7323], ["Be", 0.1683, 0.3955, 0.6769], ["O", 0.6, 0.1094, 0.9791], ["O", 0.4198, 0.7293, 0.806], ["N", 0.3447, 0.8024, 0.0187], ["O", 0.1, 0.3799, 0.3687], ["Nb", 0.5793, 0.9887, 0.8808], ["Nb", 0.9129, 0.7801, 0.0914], ["O", 0.3074, 0.5655, 0.9315], ["O", 0.4415, 0.4447, 0.5469], ["O", 0.861, 0.3701, 0.6173], ["O", 0.2424, 0.823, 0.2513], ["Nb", 0.8278, 0.2987, 0.2484], ["O", 0.9225, 0.6096, 0.1211], ["Be", 0.5482, 0.3919, 0.512], ["O", 0.8148, 0.5613, 0.3753], ["O", 0.1983, 0.7556, 0.8302], ["Be", 0.8133, 0.0482, 0.4999], ["Nb", 0.2753, 0.4998, 0.2435], ["O", 0.5978, 0.8779, 0.3965], ["O", 0.6946, 0.2048, 0.2873], ["O", 0.7764, 0.2266, 0.0977], ["O", 0.9443, 0.7705, 0.4489], ["O", 0.1487, 0.4992, 0.7592], ["O", 0.3023, 0.5356, 0.3907], ["Nb", 0.2085, 0.2484, 0.3279], ["Nb", 0.6472, 0.1649, 0.1307], ["O", 0.648, 0.0055, 0.1681], ["O", 0.0397, 0.5518, 0.5055], ["O", 0.115, 0.1384, 0.3957], ["Nb", 0.8098, 0.5556, 0.2219], ["Be", 0.0729, 0.425, 0.4913], ["O", 0.241, 0.9767, 0.9221], ["Nb", 0.953, 0.8512, 0.7929], ["O", 0.9627, 0.7687, 0.9168], ["N", 0.564, 0.6225, 0.9732], ["O", 0.0385, 0.9294, 0.3248], ["Nb", 0.9745, 0.0859, 0.3738], ["Be", 0.0579, 0.6023, 0.1176], ["O", 0.0644, 0.756, 0.6696], ["O", 0.4028, 0.9524, 0.2079], ["Be", 0.0494, 0.4417, 0.27], ["Nb", 0.6295, 0.7317, 0.0626], ["Nb", 0.6248, 0.9493, 0.5379], ["Nb", 0.4118, 0.1876, 0.4248], ["O", 0.5491, 0.2743, 0.4503], ["Be", 0.6298, 0.1739, 0.3995], ["N", 0.3144, 0.1311, 0.3101], ["O", 0.3252, 0.6294, 0.1744], ["Nb", 0.3655, 0.7837, 0.168], ["Nb", 0.5458, 0.9565, 0.2701], ["Be", 0.9151, 0.8571, 0.355], ["O", 0.5239, 0.7855, 0.1781], ["Nb", 0.4464, 0.5957, 0.8715], ["O", 0.0893, 0.5681, 0.9899], ["O", 0.8378, 0.1643, 0.721], ["O", 0.0854, 0.941, 0.7739], ["O", 0.6607, 0.8174, 0.6035], ["O", 0.0744, 0.7385, 0.136], ["N", 0.3153, 0.3183, 0.4174], ["O", 0.7369, 0.4215, 0.1949], ["O", 0.27, 0.8901, 0.686], ["O", 0.8751, 0.8005, 0.2388], ["N", 0.2704, 0.1292, 0.7469], ["O", 0.1968, 0.0078, 0.1424], ["O", 0.6974, 0.6439, 0.1773], ["O", 0.4561, 0.486, 0.7627], ["O", 0.2878, 0.3557, 0.6708], ["O", 0.8446, 0.5922, 0.5915], ["Nb", 0.9391, 0.2382, 0.6437], ["O", 0.6669, 0.0163, 0.7642], ["O", 0.596, 0.8623, 0.9618], ["Nb", 0.3802, 0.2878, 0.1012], ["Nb", 0.3631, 0.0126, 0.6823], ["O", 0.8165, 0.3414, 0.4006], ["O", 0.0506, 0.188, 0.7491], ["O", 0.6531, 0.4533, 0.5384], ["O", 0.6916, 0.0902, 0.482], ["O", 0.3337, 0.1309, 0.0823], ["O", 0.1207, 0.5261, 0.2064], ["O", 0.2289, 0.3233, 0.1882], ["O", 0.8599, 0.9726, 0.3947], ["O", 0.4883, 0.984, 0.5873], ["O", 0.3641, 0.1521, 0.5728], ["O", 0.081, 0.3499, 0.5951], ["Be", 0.3936, 0.4296, 0.6643], ["Nb", 0.1409, 0.0947, 0.8247], ["O", 0.9316, 0.1786, 0.2604], ["N", 0.434, 0.9738, 0.8185], ["O", 0.7749, 0.7746, 0.0257], ["N", 0.9217, 0.1452, 0.5119], ["Be", 0.7769, 0.8437, 0.6298], ["O", 0.868, 0.7797, 0.6774], ["Be", 0.299, 0.2281, 0.6609], ["Be", 0.1564, 0.8315, 0.724], ["Nb", 0.3246, 0.8544, 0.8768], ["Be", 0.3168, 0.0524, 0.1909], ["N", 0.5209, 0.0893, 0.3457], ["O", 0.9929, 0.9198, 0.0955], ["O", 0.9334, 0.4188, 0.232], ["O", 0.1438, 0.1501, 0.9673], ["Be", 0.3545, 0.4433, 0.4583], ["O", 0.8647, 0.9667, 0.8157], ["O", 0.7891, 0.9718, 0.6049], ["Nb", 0.9699, 0.6783, 0.5615], ["Nb", 0.1124, 0.887, 0.1942], ["O", 0.3986, 0.4273, 0.1982]]}, "run_times": ["r²SCAN and HSE06 on the channel's crystal in our DFT code (4 atoms): 11 s on 16 vCPUs (Intel Xeon).", "melt, quench and vibrations of the glass with PET-MAD, 6 runs (112 atoms): 2,159 to 2,585 s each on 4 vCPUs (AMD EPYC).", "r²SCAN relaxation of the glass in our DFT code, 6 runs (112 atoms): 239 to 349 s each on 16 vCPUs (Intel Xeon).", "levels of the glass in our DFT code, once with HSE06 and twice with dielectric-dependent PBE0, 6 runs (112 atoms): 391 to 538 s each on 16 vCPUs (Intel Xeon).", "melt and quench of the insulator on the channel with PET-MAD, 10 runs (289 atoms): 562 to 2,590 s each on 16 vCPUs (AMD EPYC, Intel Xeon).", "r²SCAN relaxation of the stack in our DFT code, 10 runs (379 atoms): 465 to 917 s each on 16 vCPUs (Intel Xeon)."]}